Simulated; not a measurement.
{"formula": "RhPdSb", "space_group": "P4/nmm", "property": "Bader charges", "method": {"name": "r²SCAN, with Bader's analysis of the density", "program": "our DFT code", "known_error": "In our tests on over 100 crystals, our DFT code's and VASP's mean charges of an element differed by 0.01 e in the median, and by about 0.3 e at most, in perchlorates, where our DFT code's match a calculation with all the electrons."}, "notes": ["A Bader charge is not an oxidation state: in a salt it's usually smaller, and in an alloy it also counts how the atoms share the space.", "Our own script averages the atoms' charges, and gives any maximum of the density on a bond between two like atoms of a non-metal or metalloid to those atoms.", "Electrons between the atoms, as in an electride, count as an atom's unless the density has a maximum there.", "The values leave out spin–orbit coupling."], "values": {"mean_charges_e": {"Rh": -0.37, "Pd": -0.19, "Sb": 0.57}, "mean_basin_volumes_Å3": {"Rh": 15.9, "Pd": 18.6, "Sb": 18.2}}, "structure": {"origin_choice": 2, "cell": {"a": 4.029, "c": 6.494}, "sites": [["Rh", "2a", 0.75, 0.25, 0], ["Pd", "2c", 0.25, 0.25, 0.3447], ["Sb", "2c", 0.25, 0.25, 0.7449]], "relaxed_in": "r²SCAN", "starting_structure": "a calculated one from the Open Quantum Materials Database"}, "ground_state": {"method": "r²SCAN", "program": "our DFT code", "energy_above_hull_meV_per_atom": 0, "magnetic_order": "none"}, "run_times": {"this_property": ["Our DFT code, r²SCAN single point with Bader charges (6 atoms, 810 k-points): 13 s on 4 vCPUs (AMD EPYC)."]}}